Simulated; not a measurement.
{"material": "amorphous Si₆₅B₂₅Mg₁₀ oxynitride with 59% N", "family": "silicate glasses and oxynitrides", "design": {"base": "Si", "second": "Mg", "second_percent": 10, "third": "B", "third_percent": 25, "fourth": null, "fourth_percent": 0, "nitrogen": 59}, "nominal_atomic_percent": {"B": 10.55, "Mg": 4.22, "N": 34.11, "O": 23.71, "Si": 27.42}, "method": "One cell of this glass, which learned potentials quenched from the melt and DFT then relaxed. One cell's values scatter about the glass's. Springs kept the hot anions from pairing. So fast a quench leaves more disorder than a real glass has, and the composition may really crystallise or unmix. VASP then calculated the cells in r²SCAN+rVV10 at one k-point, without spin. A cell counts as relaxed if no force is over 0.15 eV/Å. A learned potential proposes how the ions follow a strain or a field, and directions in which it slides are pinned. That can leave one cell's modulus a fifth too high. The moduli are Voigt's averages, an upper bound. Neighbours are counted within 1.32 times the cation's usual distance to its three nearest anions, and their means are over the cations. The mean bond length averages each kind of bond's median. The formation energy is from the elements' crystals and molecules, whose runs had their own cutoff and k-meshes, with no correction. The electrons' responses are plain r²SCAN's. The spectrum is of independent electrons on a finer mesh, with the empty bands raised by HSE06's shift. Tauc's line is fitted where α is 30,000 to 200,000 per cm, and no gap is given where it ends well below the cells' lowest transitions. The index is at 633 nm, from ε∞ in a finite field, with that spectrum's dispersion.", "check_against_measurements": {"summary": "Against measurements on dense films and bulk glasses of oxides and oxynitrides, this method's mean error, and its root-mean-square error in a change, were: density 1% low and 5% (45 cases); Young's modulus 18% low and 21% (29 cases); index 1% high and 3% (34 cases); dielectric constant κ 3% low and 37% (76 cases); Tauc gap 13% low and 23% (31 cases, and 1 with no value). Over amorphous materials of all sorts, they were 1% high and 2% for 50 bond lengths, and 1% high and 13% for 53 coordination numbers. No formation energy or thermal conductivity was compared.", "properties": {"density": {"bar": "met", "least_change_taken_as_resolved": "12%"}, "Young's modulus": {"bar": "missed, with an error in a change of 21% (23% among films), against a bar of 11% and 64% for predicting no change", "least_change_taken_as_resolved": "26%"}, "refractive index": {"bar": "missed, with an error in a change of 4.1% among films, against a bar of 3.5% and 19% for predicting no change", "least_change_taken_as_resolved": "7%"}, "dielectric constant κ": {"bar": "missed, with an error in a change of 37% (45% among films), against a bar of 15% and 90% for predicting no change", "least_change_taken_as_resolved": "45%"}, "Tauc gap": {"bar": "missed, with an error in a change of 23%, against a bar of 9% and 39% for predicting no change", "least_change_taken_as_resolved": "26%"}, "mean bond length": {"bar": "missed, with an error in a change of 2.7% among films, against a bar of 2% and 22% for predicting no change", "least_change_taken_as_resolved": "4%"}, "mean coordination number": {"bar": "missed, with an error in a change of 13% (15% among films), against a bar of 10% and 69% for predicting no change", "least_change_taken_as_resolved": "17%"}}}, "caution": "Some of these results are doubtful; see the notes after them.", "atoms_in_the_cell": {"B": 10, "Mg": 4, "N": 34, "O": 24, "Si": 28}, "density_g_per_cm3": 2.756, "youngs_modulus_gpa": 191.722, "mean_coordination": 3.857, "mean_bond_length_angstrom": 1.705, "formation_energy_ev_per_atom": -1.733, "static_dielectric_constant": 6.995, "refractive_index": 1.834, "tauc_gap_ev": 4.897, "bulk_modulus_gpa": 131.425, "shear_modulus_gpa": 76.27, "electronic_dielectric_constant": 3.285, "hse06_gap_between_levels_at_gamma_ev": 4.838, "failures": [], "structure_from_the_learned_potential": {"cubic_cell_side_angstrom": 10.376, "positions_angstrom": {"B": [[6.335, 3.203, 6.34], [0.533, 2.012, 8.61], [3.53, 0.879, 2.465], [5.952, 6.229, 5.118], [2.492, 9.757, 0.87], [9.308, 1.553, 0.044], [1.307, 0.375, 3.055], [0.422, 2.382, 0.816], [10.03, 4.69, 8.583], [6.816, 1.532, 9.992]], "Mg": [[3.443, 1.964, 6.974], [9.475, 3.233, 6.279], [1.337, 8.09, 9.406], [8.215, 3.931, 0.841]], "N": [[8.178, 1.204, 9.709], [7.782, 6.754, 8.532], [1.622, 2.842, 8.256], [8.275, 8.827, 4.178], [3.781, 6.633, 3.012], [4.379, 1.302, 1.403], [6.172, 2.102, 3.409], [5.788, 0.717, 9.463], [5.186, 6.621, 8.112], [8.747, 4.216, 8.944], [9.149, 9.304, 8.242], [3.259, 4.614, 7.799], [0.172, 4.868, 7.141], [6.506, 2.56, 0.659], [10.347, 3.639, 4.26], [1.708, 5.812, 1.38], [6.197, 4.293, 7.394], [4.151, 0.056, 7.402], [1.888, 5.701, 5.516], [9.332, 5.993, 4.503], [7.603, 3.061, 5.662], [9.493, 5.224, 1.687], [10.123, 7.275, 10.092], [0.303, 1.604, 9.975], [2.937, 10.287, 9.967], [2.346, 0.161, 2.089], [6.607, 10.148, 2.038], [9.908, 7.62, 6.189], [3.59, 3.989, 0.373], [1.423, 9.346, 7.719], [2.753, 4.095, 3.396], [6.931, 6.968, 5.896], [4.629, 5.68, 5.499], [5.149, 2.414, 5.979]], "O": [[4.055, 6.619, 0.398], [5.39, 8.618, 10.159], [8.074, 3.766, 3.04], [6.362, 4.864, 9.976], [2.101, 3.028, 5.774], [5.527, 4.771, 1.939], [3.99, 2.314, 9.031], [3.837, 1.033, 3.802], [1.359, 1.476, 3.841], [6.345, 8.943, 7.692], [2.238, 8.382, 0.988], [9.86, 1.637, 7.693], [7.237, 0.787, 7.3], [1.371, 3.056, 1.431], [10.06, 10.235, 5.8], [8.362, 0.887, 3.919], [3.211, 8.04, 8.789], [9.448, 2.21, 1.288], [6.246, 7.466, 1.847], [5.945, 10.282, 4.789], [7.935, 8.706, 0.172], [6.385, 6.067, 3.847], [0.596, 4.877, 9.61], [0.246, 9.89, 3.177]], "Si": [[2.927, 3.572, 9.149], [5.811, 0.073, 7.831], [4.547, 7.419, 9.457], [5.997, 1.427, 1.89], [7.315, 5.011, 8.594], [2.962, 9.616, 8.236], [2.909, 6.955, 1.538], [1.828, 4.347, 6.825], [9.497, 10.044, 4.32], [5.354, 3.995, 0.542], [8.601, 0.548, 8.166], [0.199, 6.07, 5.763], [5.451, 6.264, 2.562], [4.739, 5.24, 7.195], [3.222, 5.562, 4.386], [1.522, 3.076, 4.198], [9.433, 4.735, 3.314], [7.109, 9.994, 3.701], [2.446, 4.273, 1.693], [10.348, 9.081, 6.981], [7.641, 2.615, 4.08], [5.199, 1.417, 4.639], [6.596, 7.394, 7.507], [8.77, 7.933, 9.364], [6.545, 8.763, 0.936], [8.483, 7.362, 5.117], [4.198, 1.045, 10.072], [0.151, 5.866, 0.562]]}}, "structure_relaxed_by_dft": {"cubic_cell_side_angstrom": 10.372, "positions_angstrom": {"B": [[6.342, 3.205, 6.338], [0.548, 1.996, 8.609], [3.525, 0.894, 2.459], [5.946, 6.23, 5.119], [2.498, 9.765, 0.869], [9.307, 1.547, 0.04], [1.311, 0.368, 3.056], [0.428, 2.367, 0.817], [10.02, 4.681, 8.601], [6.814, 1.539, 9.975]], "Mg": [[3.451, 1.968, 6.975], [9.496, 3.217, 6.252], [1.323, 8.128, 9.406], [8.212, 3.922, 0.867]], "N": [[8.178, 1.21, 9.694], [7.778, 6.745, 8.528], [1.626, 2.844, 8.262], [8.263, 8.818, 4.174], [3.781, 6.627, 3.011], [4.38, 1.304, 1.396], [6.175, 2.091, 3.409], [5.79, 0.714, 9.457], [5.179, 6.633, 8.107], [8.741, 4.217, 8.98], [9.152, 9.301, 8.237], [3.26, 4.614, 7.796], [0.162, 4.862, 7.148], [6.506, 2.569, 0.652], [10.34, 3.634, 4.262], [1.709, 5.812, 1.39], [6.197, 4.295, 7.386], [4.157, 0.058, 7.394], [1.881, 5.694, 5.517], [9.313, 5.977, 4.514], [7.613, 3.065, 5.662], [9.49, 5.232, 1.694], [10.125, 7.267, 10.078], [0.311, 1.583, 9.974], [2.929, 10.296, 9.953], [2.34, 0.179, 2.082], [6.597, 10.136, 2.03], [9.903, 7.618, 6.178], [3.586, 3.987, 0.377], [1.424, 9.356, 7.698], [2.75, 4.09, 3.401], [6.919, 6.977, 5.895], [4.624, 5.682, 5.498], [5.153, 2.413, 5.98]], "O": [[4.05, 6.616, 0.399], [5.37, 8.628, 10.162], [8.077, 3.749, 3.031], [6.326, 4.874, 9.951], [2.095, 3.019, 5.781], [5.536, 4.767, 1.94], [4.004, 2.325, 9.017], [3.832, 1.043, 3.8], [1.345, 1.467, 3.85], [6.358, 8.946, 7.704], [2.246, 8.385, 0.994], [9.862, 1.637, 7.685], [7.24, 0.791, 7.284], [1.372, 3.052, 1.434], [10.038, 10.23, 5.792], [8.363, 0.885, 3.903], [3.195, 8.038, 8.785], [9.442, 2.211, 1.288], [6.247, 7.46, 1.841], [5.935, 10.266, 4.785], [7.928, 8.698, 0.16], [6.386, 6.068, 3.849], [0.602, 4.855, 9.629], [0.252, 9.868, 3.177]], "Si": [[2.932, 3.578, 9.151], [5.815, 0.077, 7.824], [4.536, 7.421, 9.453], [5.997, 1.43, 1.884], [7.313, 5.001, 8.594], [2.963, 9.615, 8.223], [2.906, 6.955, 1.54], [1.821, 4.337, 6.836], [9.487, 10.03, 4.309], [5.349, 3.998, 0.539], [8.603, 0.553, 8.155], [0.194, 6.06, 5.769], [5.451, 6.261, 2.561], [4.74, 5.244, 7.195], [3.22, 5.555, 4.389], [1.52, 3.067, 4.2], [9.425, 4.733, 3.313], [7.094, 9.977, 3.692], [2.443, 4.268, 1.697], [10.344, 9.079, 6.974], [7.641, 2.61, 4.082], [5.193, 1.412, 4.639], [6.594, 7.397, 7.51], [8.77, 7.925, 9.351], [6.54, 8.761, 0.931], [8.469, 7.35, 5.115], [4.199, 1.051, 10.057], [0.157, 5.865, 0.566]]}}, "notes_on_the_results": {"known_limit": "Over the 6 cells of amorphous Si₆₅B₂₅Mg₁₀ oxynitride with 59% N, 6 of the 63 B atoms have only two neighbours. The learned potential's fast quench often leaves such atoms, so boron's coordination here, and the properties that depend on it, needn't be a real glass's."}, "run_times": ["melt and quench on the learned potential PET-MAD-S 1.6 (with VASP's single points, to correct its pressure), 6 runs (97 to 102 atoms): 5,933 to 6,905 s each on 4 vCPUs (AMD EPYC).", "r²SCAN+rVV10 relaxation in VASP, 6 runs (97 to 102 atoms): 182 to 681 s each on 16 vCPUs (AMD EPYC, Intel Xeon).", "r²SCAN response to a field in VASP, 4 runs (97 to 102 atoms): 558 to 698 s each on 16 vCPUs (AMD EPYC, Intel Xeon).", "r²SCAN+rVV10 force constants in VASP, 4 runs (97 to 102 atoms): 345 to 783 s each on 16 vCPUs (AMD EPYC, Intel Xeon).", "r²SCAN+rVV10 elastic constants in VASP, 6 runs (97 to 102 atoms): 551 to 1,126 s each on 16 vCPUs (AMD EPYC, Intel Xeon).", "HSE06 levels in VASP, 4 runs (97 to 102 atoms): 68 to 148 s each on 16 vCPUs (AMD EPYC, Intel Xeon).", "r²SCAN optical spectrum in VASP, 4 runs (97 to 102 atoms): 353 to 598 s each on 16 vCPUs (AMD EPYC, Intel Xeon)."]}